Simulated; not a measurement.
{"formula": "Ca3Pt7Si4", "space_group": "C2/m", "property": "Bader charges", "method": {"name": "r²SCAN, with Bader's analysis of the density", "program": "our DFT code", "known_error": "In our tests on over 100 crystals, our DFT code's and VASP's mean charges of an element differed by 0.01 e in the median, and by about 0.3 e at most, in perchlorates, where our DFT code's match a calculation with all the electrons."}, "notes": ["Sites are numbered by element in the order of the structure's list, and are given only where an element's atoms differ by 0.05 e or more.", "A Bader charge is not an oxidation state: in a salt it's usually smaller, and in an alloy it also counts how the atoms share the space.", "Our own script averages the atoms' charges, and gives any maximum of the density on a bond between two like atoms of a non-metal or metalloid to those atoms.", "Electrons between the atoms, as in an electride, count as an atom's unless the density has a maximum there.", "The values leave out spin–orbit coupling."], "structure": {"cell": {"a": 15.368, "b": 4.01, "c": 9.442, "beta": 125.31}, "sites": [["Ca", "2a", 0, 0, 0], ["Ca", "4i", 0.3327, 0, 0.3387], ["Pt", "2c", 0, 0, 0.5], ["Pt", "4i", 0.1689, 0, 0.4146], ["Pt", "4i", 0.3016, 0, 0.9481], ["Pt", "4i", 0.4953, 0, 0.735], ["Si", "4i", 0.1124, 0, 0.8299], ["Si", "4i", 0.3326, 0, 0.7257]], "relaxed_in": "r²SCAN", "starting_structure": "a calculated one from the Alexandria database"}, "values": {"mean_charges_e": {"Ca": 1.4, "Pt": -1.12, "Si": 0.91}, "charges_of_unlike_sites_e": {"Pt1": -0.88, "Pt2": -1.17, "Pt3": -1.24, "Pt4": -1.06, "Si1": 0.78, "Si2": 1.03}, "mean_basin_volumes_Å3": {"Ca": 11.8, "Pt": 22.1, "Si": 11.9}}, "ground_state": {"method": "r²SCAN", "program": "our DFT code", "energy_above_hull_meV_per_atom": 43, "magnetic_order": "none"}, "run_times": {"this_property": ["Our DFT code, r²SCAN single point with Bader charges (14 atoms, 384 k-points): 22 s on 16 vCPUs (AMD EPYC)."]}}